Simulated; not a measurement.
{"formula": "K2Li2TeSe", "space_group": "P4mm", "property": "effective masses", "method": {"name": "r²SCAN+rVV10 without spin–orbit coupling or phonons, as the bare bands' conductivity masses, averaged over each edge's carriers at 300 K", "program": "The DFT code and BoltzTraP2 26.3.1", "known_error": "In our tests against HSE06 with spin–orbit coupling, r²SCAN's mean masses were 8% off for the electrons of 12 semiconductors and 13% off for the holes of nine, which were mostly too light."}, "notes": ["A carrier's mass is the harmonic mean over directions.", "The distance to the next band is the least at one k-point, among the states within 0.1 eV of the edge.", "Spin–orbit coupling on its heavy atoms can change the masses markedly.", "Spin–orbit coupling splits a degenerate valence top, and can make the holes' density-of-states mass lighter.", "Values are capped at 50 mₑ. A heavier mass is only rough, and the interpolation's noise can make it far too light.", "The remaining notes are on the crystal's structure and ground state.", "The gap in r²SCAN+rVV10 is typically 20 to 30% too narrow, by our tests.", "With spin–orbit coupling a gap in r²SCAN+rVV10 is usually too narrow, so it needn't be nearer the real one than the gap without."], "structure": {"cell": {"a": 4.635, "c": 7.448}, "sites": [["K", "1a", 0, 0, 0], ["K", "1b", 0.5, 0.5, 0.32], ["Li", "2c", 0.5, 0, 0.6828], ["Te", "1a", 0, 0, 0.4715], ["Se", "1b", 0.5, 0.5, 0.866]], "relaxed_in": "r²SCAN+rVV10", "starting_structure": "a calculated one from the Open Quantum Materials Database"}, "values": {"electron_mass_mₑ": 0.31, "electron_masses_by_direction_mₑ": {"in the ab plane": 0.33, "along c": 0.26}, "electron_density_of_states_mass_mₑ": 0.3, "effective_density_of_conduction_states_at_300_K_per_cm3": 4.1e+18, "conduction_bottom_at": "Γ", "distance_to_the_next_conduction_band_eV": 0.81, "hole_mass_mₑ": 1.1, "hole_masses_by_direction_mₑ": {"in the ab plane": 0.75, "along c": "over 50"}, "hole_density_of_states_mass_mₑ": 4.9, "effective_density_of_valence_states_at_300_K_per_cm3": 2.7e+20, "valence_top_at": "Z", "distance_to_the_next_valence_band_eV": 0.0}, "ground_state": {"method": "r²SCAN+rVV10", "program": "dft", "energy_above_hull_meV_per_atom": 15, "magnetic_order": "none"}, "notes_on_the_results": {"notes": ["The valence band comes within 0.02 eV of its top at Γ too.", "Holes, whose edge lies at Z: 0.75 mₑ in the ab plane and 430 along c, with a harmonic mean of 1.13. Their band comes within 0.02 eV of that edge at Γ, where the gap counts as direct. Their density-of-states mass, with all bands and valleys, is 4.90 mₑ. Two bands meet at the edge, to within 5 meV."]}, "run_times": {"this_property": ["r²SCAN+rVV10 single point with band energies, 3 runs (6 atoms, 75 k-points): from 6 s (bands at 1 k-point) to 15 s (bands at 50 k-points) on 4 vCPUs (Intel Xeon), summing to 35 s.", "r²SCAN+rVV10 single point with band energies, 4 runs (6 atoms, 75 k-points): from 4 s to 10 s (both of those: bands at 320 k-points) on 16 vCPUs, summing to 32 s.", "BoltzTraP2, band interpolation and Boltzmann transport (6 atoms, 4 bands, 672 irreducible k-points): 21 s on 4 vCPUs (AMD EPYC).", "Together these used 12 vCPU-minutes."]}}